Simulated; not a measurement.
{"formula": "Fe", "space_group": "Im-3m", "property": "vacancy", "of": {"defect": "Fe vacancy", "charge": 0}, "method": {"name": "r²SCAN supercell, relaxed in a fixed cell", "program": "dft", "known_error": "In 25 pure metals the vacancy's energy was 0.3 eV from the measured one on average and up to 1.1 eV off; no alloy or metallic compound was checked, and of magnetic compounds only two oxides, whose O vacancies were 0.3 and 0.9 eV too high."}, "notes": ["It is in a ferromagnetic supercell of 64 atoms that repeats every 9.9 Å.", "The remaining notes are on the crystal's structure and ground state.", "r²SCAN can give a metal moments that are too large, or that the real one lacks, and can choose the wrong order."], "structure": {"cell": {"a": 2.866}, "sites": [["Fe", "2a", 0, 0, 0]], "relaxed_in": "r²SCAN", "starting_structure": "a measured one from the Crystallography Open Database"}, "values": {"formation_energy_with_its_atom_put_in_its_element_eV": 2.01, "the_same_with_no_atom_moved_eV": 2.66, "element_as": "ferromagnetic bcc Fe (space group Im-3m)", "change_of_net_moment_muB": -1.5}, "measured": ["Measured on Fe (α, Im-3m): vacancy formation energy 1.6 eV (paramagnetic).", "Measured on Fe (α, Im-3m): vacancy formation energy 1.6 eV (ferromagnetic)."], "ground_state": {"method": "r²SCAN", "program": "dft", "energy_above_hull_meV_per_atom": 0, "magnetic_order": "ferromagnetic"}, "notes_on_the_results": {"notes": ["Relaxing moves the nearest atoms: 14 Fe by between 0.15 Å inwards and 0.08 Å outwards.", "A learned potential (PET-OMat) gave DFT its first guess, and found no other low minimum by pushing the atoms around this vacancy."]}, "run_times": {"this_property": ["The learned potential PET-OMat, relaxations of a supercell with a vacancy (63 atoms, 1 defect position): 30 s on 16 vCPUs (AMD EPYC).", "r²SCAN relaxation in a fixed cell, 2 runs (3×3×3 k-mesh, spin-polarised, 4 steps): 6.0 min (64 atoms) and 7.0 min (63 atoms) on 16 vCPUs (AMD EPYC).", "r²SCAN single point, 2 runs (1 atom, spin-polarised): 1 s (12×12×12 k-mesh) and 4 s (24×24×24 k-mesh) on 4 vCPUs (AMD EPYC).", "r²SCAN single point, 2 runs (63 atoms, spin-polarised): 2.7 min (3×3×3 k-mesh) and 11 min (6×6×6 k-mesh) on 16 vCPUs.", "Together these used 7.2 vCPU-hours.", "Its runs, timed or not, include those on the perfect crystal, but not any shared ones behind its element's energy."]}}